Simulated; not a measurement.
{"property": "core-level binding energies and their shifts (XPS)", "surface": "bare In₀.₅Ga₀.₅As(110)", "species": "iPrOH (isopropanol), adsorbed whole. Its O is bonded to 1 Ga of the surface.", "structure_from": "r²SCAN+rVV10 in our DFT code relaxed it, after a search with a learned potential. It's the lowest structure found in which the adsorbate stays whole, and its reactions, which may lead lower, weren't searched for. In that functional it lies at -1.14 eV from the clean slab and the free adsorbate.", "series": ["Core levels after adsorption of water and the alcohols, ROH, on bare In₀.₅Ga₀.₅As(110), changing the group R", "Core levels after adsorption of iPrOH on the bare (110) faces of zinc-blende semiconductors, changing the compound"], "slab": "The slab was cut from the bulk crystal, with 5 atomic layers and a bare, relaxed back. The lowest 2 are held. Here its cell has 30 As, 15 In, 15 Ga, 3 C, O and 8 H in all, on 1.46 nm², which makes 0.69 of the added species per nm². The alloy is modelled as ordered, with alternate cube planes of In and Ga, so that the two alternate along the face's chains.", "definition": "A binding energy is the energy that takes one electron out of that atom's core shell, with the other electrons relaxed and the nuclei held, as in the main line of an X-ray photoelectron spectrum (XPS). It counts from the clean face's vacuum level, with the substrate's own lines held where they are on the clean face, as spectra are aligned in practice. A measured spectrum counts from the sample's Fermi level, and so lies several eV lower, so it's the distances between the lines here, the substrate's included, that compare with one. A shift is this line less the other, so that a positive one is a higher binding energy. Its initial-state part is the change in the depth of the shell's Kohn–Sham level without a hole, and its final-state part is the rest, which is negative where the hole is better screened. Satellites, multiplets and vibrations are left out.", "method": "Plane-wave PAW DFT in VASP 6.6.1, in r²SCAN, HSE06 and PBEsol, all on that one structure, with a cutoff of 450 eV, real-space projectors, Gaussian smearing of 0.05 eV, a shifted 2×2 mesh, and the Coulomb kernel cut off across the vacuum. The PAW files are As_GW, In_d, Ga_d, C, O and H. Each energy is the difference of two self-consistent total energies, with and without the hole (ΔSCF). The hole is spherical and has no spin, and the rest of the core is frozen. The runs have no spin. The electron leaves the slab. Our own classical correction turns the thin slab, with a hole in every cell, into a thick solid with one hole. It treats the hole as a charge in a layered dielectric (after Komsa and Pasquarello, Phys. Rev. Lett. 110, 095505, 2013), whose permittivity is the slab's own answer to a field in r²SCAN. With a hole the bands' fillings are held, with few or no empty bands, so VASP's warnings of too few bands and of their order are expected. The energy is minimised until a step gains under 3 meV, or for at most 16 steps (twice, if those still gain over 30), in PBEsol from the ground state's orbitals, and then in each other functional from the last one's. That aims at the state which grows out of the ground state, though where the hole pulls an empty level down, electrons can drift into it. HSE06 took one point of that mesh, plus r²SCAN's change from there to the whole mesh. Charges are Bader's, from critic2, and count the hole's own. They're only a rough guide to a shift, since a hole makes its atom's basin swell, and the border between two atoms of one element moves easily. So a species' gain of Bader electrons overstates what the hole draws from the slab, most of all where its atom is bonded to the surface. A bond here is a distance within about 0.4 Å of the sum of two covalent radii.", "scale": "The calculation gives only differences, so each functional is made to match one measured line of each element, which no shift depends on: O 1s at 539.9 eV in H2O gas (as given by Ozaki et al., 2016); C 1s at 290.84 eV in CH4 gas (as given by Wang and Chong, 2025); Ga 2p3/2 at 1116.4 eV from the Fermi level in gallium (as given by the X-Ray Data Booklet), with HSE06 made to match r²SCAN on GaMe3 gas instead; As 3d5/2 at 41.7 eV from the Fermi level in arsenic (as given by the X-Ray Data Booklet), with HSE06 made to match r²SCAN on AsH3 gas instead; In 3d5/2 at 443.9 eV from the Fermi level in indium (as given by the X-Ray Data Booklet), with HSE06 made to match r²SCAN on InMe3 gas instead. ", "known_errors": "Our lab check was on bare and ended faces of Si, Ge, diamond and SiC, small organic molecules on Si and Ge, and bare III–V faces. r²SCAN missed 31 measured shifts between two lines of one element in one sample by 0.12 eV on average, or 25% of their mean size (HSE06 by 0.12 eV and PBEsol by 0.14 eV), and by 0.6 at most, and had the right sign in 24 of the 25 of 0.2 eV or more. It missed 6 distances between lines of unlike elements by 0.17 eV on average, or 0.06% (HSE06 by 0.16 eV and PBEsol by 0.24 eV), and by 0.3 at most. In a change of those from one species or surface to another it missed by 0.23 eV, or 25% of the changes' mean size. That met our own marks. It had no case like this one, with such a species on this sort of substrate, so these values' errors may be larger. The scale of Ga, As and In is set in a metallic crystal, and carries over to other materials less well. On such scales r²SCAN's binding energies of gases were off from measurements by -0.1 to +0.1 eV for Sn, -1.2 to -0.3 eV for Ti, -1.1 to -0.3 eV for Cr, +0.3 to +0.4 eV for Fe and +0.2 to +0.9 eV for Co (at most 0.3%), and no other element was tested. A distance between such a line and another element's has that error too, and shifts between like compounds should be surer. On the molecules by which we chose the PAW files, r²SCAN's shifts differed on average from those of all-electron PySCF, whose whole core relaxes, by 0.03 eV for O (2%; 8 molecules; 0.05 eV in the final-state part alone), 0.05 eV for C (1%; 10 molecules; 0.03 eV in the final-state part alone), 0.04 eV for Ga (2%; 4 molecules; 0.29 eV in the final-state part alone), 0.07 eV for As (3%; 3 molecules; 0.03 eV in the final-state part alone) and 0.04 eV for In (2%; 3 molecules; 0.08 eV in the final-state part alone). In tests on a few insulators and semiconductors, a line moved by 0.03 eV on average and 0.16 at most with the holes twice as far apart, at the same coverage (21 holes, in PBEsol); by 0.03 eV on average and 0.10 at most with a thicker slab (9 holes, in PBEsol); by 0.01 eV on average and 0.08 at most with a finer k-mesh (15 holes, in PBEsol); by 0.03 eV on average and 0.13 at most with a cutoff of 600 eV and exact projectors (9 holes, in r²SCAN). Between our thin slabs of one compound, the distance of the substrate's own lines from each other varies by up to about 0.4 eV (0.7 in SrTiO₃). No shift of a surface species from a free molecule was checked against measurements, and such a one also has the error of the face's vacuum level. The lines are for this coverage, and include the field of the species in the other cells. In three PBEsol tests outside metals, a quarter of the coverage moved a line by 0.14 to 0.37 eV, or 14 to 27% of the species' change to the vacuum level. A line also depends on its structure: bonds 0.02 Å shorter moved one molecule's Hf 4f by 0.22 eV.", "substrate": {"about": "Its own lines are of a hole on one atom near the clean slab's middle, which is only 4 Å under its outermost atoms, moved by their initial-state shifts to the mean of that element's atoms there.", "binding_energy_eV": {"In 3d5/2": {"r²SCAN": 449.01, "HSE06": 448.97, "PBEsol": 448.91}, "Ga 2p3/2": {"r²SCAN": 1121.79, "HSE06": 1121.81, "PBEsol": 1121.62}, "As 3d5/2": {"r²SCAN": 45.48, "HSE06": 45.52, "PBEsol": 45.56}}, "electronic_permittivity_in_the_slab's_middle_in_r²SCAN": 11.9, "change_of_the_vacuum_level_from_the_clean_face's_in_r²SCAN_eV": -0.6}, "lines": [{"line": "O 1s", "atom": "O1", "which_is": "O in iPrOH, bonded to H and C, and to Ga of the surface", "atoms_like_it_with_itself": 1, "bond_lengths_ang": {"H": [0.98], "C": [1.46], "surface Ga": [2.06]}, "height_over_the_clean_face's_outermost_heavy_atom_ang": 0.9, "binding_energy_eV": {"r²SCAN": 538.07, "HSE06": 538.07, "PBEsol": 538.03}, "shifts": [{"from": "free iPrOH's O bonded to H and C", "eV": {"r²SCAN": -0.42, "HSE06": -0.43, "PBEsol": -0.54}, "initial-state_part_in_r²SCAN_eV": 2.22, "final-state_part_in_r²SCAN_eV": -2.64}], "in_r²SCAN": {"bader_charge_without_and_with_the_hole_e": [-1.23, -0.81], "species'_gain_of_bader_electrons_with_the_hole": 0.26, "correction_for_the_hole's_images_already_included_eV": 2.26}}, {"line": "C 1s", "atom": "C2", "which_is": "C in iPrOH, bonded to H, O and 2 C", "atoms_like_it_with_itself": 1, "bond_lengths_ang": {"H": [1.09], "O": [1.46], "C": [1.51, 1.51]}, "height_over_the_clean_face's_outermost_heavy_atom_ang": 2.3, "binding_energy_eV": {"r²SCAN": 291.86, "HSE06": 291.93, "PBEsol": 291.8}, "shifts": [{"from": "free iPrOH's C bonded to H, O and 2 C", "eV": {"r²SCAN": -0.39, "HSE06": -0.37, "PBEsol": -0.5}, "initial-state_part_in_r²SCAN_eV": 1.33, "final-state_part_in_r²SCAN_eV": -1.72}], "in_r²SCAN": {"bader_charge_without_and_with_the_hole_e": [0.46, -0.59], "species'_gain_of_bader_electrons_with_the_hole": 0.18, "correction_for_the_hole's_images_already_included_eV": 2.46}}, {"line": "C 1s", "atom": "C3", "which_is": "C in iPrOH, bonded to 3 H and C", "atoms_like_it_with_itself": 2, "bond_lengths_ang": {"H": [1.09, 1.09, 1.09], "C": [1.51]}, "height_over_the_clean_face's_outermost_heavy_atom_ang": 3.0, "binding_energy_eV": {"r²SCAN": 290.17, "HSE06": 290.17, "PBEsol": 290.11}, "shifts": [{"from": "free iPrOH's C bonded to 3 H and C (the mean of 2 such atoms, at 290.64 eV in r²SCAN, which lie from 290.56 to 290.73)", "eV": {"r²SCAN": -0.47, "HSE06": -0.48, "PBEsol": -0.56}, "initial-state_part_in_r²SCAN_eV": 0.93, "final-state_part_in_r²SCAN_eV": -1.4}], "in_r²SCAN": {"bader_charge_without_and_with_the_hole_e": [0.05, -1.12], "species'_gain_of_bader_electrons_with_the_hole": 0.12, "range_of_the_like_atoms'_initial-state_shifts_from_this_one_eV": [0.0, 0.11], "correction_for_the_hole's_images_already_included_eV": 2.64}}, {"line": "Ga 2p3/2", "atom": "Ga4", "which_is": "surface Ga bonded to 3 As, and to O of the species", "atoms_like_it_with_itself": 1, "bond_lengths_ang": {"As": [2.45, 2.46, 2.47], "species O": [2.06]}, "height_over_the_clean_face's_outermost_heavy_atom_ang": -0.6, "binding_energy_eV": {"r²SCAN": 1121.9, "HSE06": 1121.94, "PBEsol": 1121.72}, "shifts": [{"from": "the substrate's own line", "eV": {"r²SCAN": 0.11, "HSE06": 0.12, "PBEsol": 0.1}, "initial-state_part_in_r²SCAN_eV": -0.22, "final-state_part_in_r²SCAN_eV": 0.33}], "in_r²SCAN": {"bader_charge_without_and_with_the_hole_e": [0.86, 0.82], "correction_for_the_hole's_images_already_included_eV": 2.01}}], "agreement_of_the_functionals": {"shifts_whose_sign_they_agree_on": 4, "shifts_whose_sign_they_disagree_on": 0, "their_mean_span": "0.09 eV, or 25% of the shifts' mean size"}, "clean_face's_top_atoms'_binding_energies_in_r²SCAN_eV": ["Ga bonded to 3 As, 0.8 Å deep: 1121.99"], "structure": {"about": "In Å, with z along the outward normal. The atoms with lines are numbered, and the rest of the species and the slab's nearest atoms follow.", "cell_ang": [[10.16, 0.0, 0.0], [-0.061, 14.347, 0.0], [0.0, 0.0, 24.0]], "atoms": ["O1 0.00 0.00 0.00", "C2 0.23 0.20 1.43", "C3 -1.07 -0.04 2.16", "Ga4 0.65 1.25 -1.51", "C 1.36 -0.69 1.90", "H 1.10 -1.75 1.76", "H 2.27 -0.48 1.35", "H 1.55 -0.52 2.96", "H 0.52 1.25 1.50", "H -1.86 0.61 1.76", "H -1.39 -1.08 2.05", "H -0.95 0.17 3.22", "H -0.09 -0.95 -0.21", "As -0.33 -0.14 -3.28", "As -0.28 3.43 -0.86", "As 3.06 1.42 -1.07", "As -0.32 -3.36 -1.11", "In 4.06 -0.91 -1.62", "Ga 0.45 -2.48 -3.30"]}, "run_times": ["the ground state of a slab in VASP, in PBEsol and then r²SCAN, with its answer to a field (72 atoms): 1,219 s on 16 vCPUs (AMD EPYC).", "the ground state of a slab in VASP, in PBEsol and then r²SCAN and then HSE06 (72 atoms): 1,597 s on 16 vCPUs (AMD EPYC).", "a core hole of a slab in VASP, in PBEsol and then r²SCAN, 4 runs (72 atoms): 359 to 567 s each on 16 vCPUs (AMD EPYC).", "a core hole of a slab in VASP, in PBEsol and then r²SCAN and then HSE06, 4 runs (72 atoms): 897 to 1,489 s each on 16 vCPUs (AMD EPYC, Intel Xeon)."]}